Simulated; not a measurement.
{"material": "amorphous W₅₆Cu₃₉P₅", "nominal_atomic_percent": {"Cu": 39.0, "P": 5.0, "W": 56.0}, "how_its_cells_were_made": "The learned potential PET-MAD-S 1.6 cooled 6 melts of about 100 atoms (starting temperature 2700 to 3100 K) at 29 to 100 K/ps, with its pressure corrected to DFT's, to 45% of their starting temperature, and then to 300 K in a few ps. VASP, in r²SCAN at one k-point, without spin, then relaxed each glass's atoms and volume at 0 K. So fast a quench leaves more disorder than a real glass has, and the composition may really crystallise or unmix.", "cell": "Number 2 of 6. One cell's values scatter about the glass's.", "atoms_in_the_cell": {"Cu": 39, "P": 5, "W": 56}, "structure": {"method": "A learned potential's quench, relaxed in r²SCAN by VASP.", "cubic_cell_side_angstrom": 11.292, "positions_angstrom": {"Cu": [[5.36, 10.54, 9.78], [0.84, 4.62, 0.33], [3.95, 10.01, 3.04], [0.02, 2.52, 5.62], [7.16, 6.4, 9.97], [4.97, 0.53, 7.59], [6.12, 9.32, 1.42], [2.57, 10.16, 7.18], [5.62, 8.19, 10.59], [5.84, 0.37, 2.54], [7.53, 2.36, 10.59], [0.02, 7.7, 4.47], [4.33, 10.1, 5.63], [8.93, 0.49, 10.95], [11.14, 4.98, 4.83], [7.74, 9.69, 10.76], [5.23, 0.75, 5.07], [1.98, 5.34, 9.57], [1.18, 8.36, 6.4], [2.85, 6.2, 1.67], [1.94, 4.05, 2.43], [7.34, 0.56, 8.81], [2.53, 7.05, 7.99], [0.4, 6.01, 2.55], [8.22, 4.19, 9.24], [7.99, 7.54, 0.64], [0.01, 10.41, 5.78], [2.12, 9.75, 4.68], [3.73, 4.22, 8.46], [3.88, 8.42, 1.08], [4.8, 9.22, 7.81], [1.15, 1.93, 3.33], [2.2, 8.17, 2.91], [3.58, 7.99, 6.01], [3.76, 6.5, 10.59], [10.16, 6.12, 0.48], [6.55, 0.4, 0.27], [5.05, 6.85, 8.46], [9.77, 7.91, 2.33]], "P": [[6.24, 2.56, 8.67], [2.12, 0.04, 2.62], [6.8, 4.72, 2.6], [0.57, 7.98, 1.36], [2.99, 1.99, 7.75]], "W": [[5.72, 2.9, 1.28], [6.64, 7.69, 6.0], [0.82, 7.41, 10.34], [8.01, 4.63, 0.54], [2.23, 3.64, 4.91], [9.54, 7.79, 9.64], [0.77, 0.85, 7.61], [10.67, 4.91, 9.38], [10.84, 0.71, 1.46], [7.71, 0.41, 4.32], [0.12, 0.55, 10.23], [9.05, 9.38, 4.47], [4.18, 5.59, 6.16], [6.33, 2.62, 3.87], [8.36, 6.31, 7.7], [7.32, 7.44, 3.15], [4.44, 3.01, 5.98], [2.69, 0.08, 9.47], [10.13, 2.92, 11.21], [9.36, 0.9, 6.5], [1.43, 2.88, 9.56], [3.46, 4.03, 0.28], [4.7, 7.26, 3.62], [0.67, 9.43, 8.78], [9.59, 8.68, 6.88], [4.38, 4.67, 3.35], [8.96, 3.1, 4.41], [2.44, 0.97, 5.47], [6.28, 4.76, 7.57], [9.49, 10.47, 8.73], [2.28, 6.16, 4.53], [7.2, 8.69, 8.5], [1.2, 4.25, 7.23], [7.18, 10.36, 6.56], [1.69, 10.07, 0.44], [1.97, 1.86, 0.69], [3.78, 2.0, 3.05], [9.15, 6.61, 5.25], [0.06, 9.86, 2.95], [10.31, 9.52, 0.07], [8.26, 1.86, 1.94], [8.49, 10.39, 2.06], [9.05, 5.5, 2.87], [9.49, 4.14, 6.82], [9.85, 2.15, 8.69], [5.49, 6.12, 1.18], [11.23, 6.47, 7.46], [3.99, 0.08, 0.71], [3.15, 8.88, 9.85], [4.38, 1.94, 10.13], [10.63, 3.48, 2.39], [6.2, 9.52, 4.06], [6.73, 5.09, 5.03], [5.72, 4.36, 10.26], [7.12, 2.3, 6.44], [10.25, 0.79, 3.97]]}}, "density": {"method": "The volume that VASP's r²SCAN gave after the learned potential's quench.", "known_error": "Against 31 measured amorphous metals it was 3% high on average, and its root-mean-square error in a change was 9%.", "g_per_cm3": 14.9}, "resistivity": {"method": "Calculated by the Kubo–Greenwood formula, in r²SCAN without spin, by our plane-wave PAW DFT code, at 500 eV on a shifted 3×3×3 mesh. The formula's delta function is broadened to a half-width of 0.1 eV at 1/e of its height. The conductivity is averaged over the axes. The structure is VASP's relaxed one, with no thermal motion, so the temperature enters only by the Fermi function. Spin–orbit coupling, localisation beyond the cell, and a real sample's impurities, voids and surfaces are left out.", "known_error": "It narrowly missed our bar on 93 measured amorphous metals with under 40% of Mn, Fe and Co. It was about 10% low on average, and the root-mean-square error of the logarithm was 26% (32% among films), against 53% for one constant. By a split made afterwards, the 71 that are based on transition metals give 21% against 28%, with 83% of clearly different pairs in the right order, where our bar is 85%. All ten that measure over 300 µΩ cm came out at 0.4 to 0.7 of that. Only one of the 93 held nitrogen, and none was a boride or phosphide of an early transition metal.", "at_300_k_microohm_cm": 151.0, "at_other_broadenings_microohm_cm": {"0.05 eV": 163.0, "0.2 eV": 149.0, "0.4 eV": 147.0}, "notes_on_the_results": {"cautions": ["Among the checked alloys that were calculated at 100 to 200 µΩ cm, one constant did as well as this method (22%), so a small difference from another such alloy may not be real."]}}, "density_of_states": {"method": "Our sums over the same levels, in r²SCAN without spin, by our plane-wave PAW DFT code, each broadened by exp(−x²/s²) with s = 0.15 eV, and counting both spins.", "known_error": "It wasn't checked against measurements. A measured Sommerfeld coefficient is larger than the bare one, by the electrons' coupling to vibrations and spins.", "at_the_fermi_level_per_ev_and_atom": 0.55}, "run_times": ["r²SCAN ground state and Kubo–Greenwood sums in our DFT code (100 atoms): 299 s on 16 vCPUs (AMD EPYC)."]}